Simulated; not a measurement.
{"material": "amorphous Al₀.₉In₀.₁O₁.₅ on GaN", "family": "amorphous insulators on GaN and silicon carbide", "design": {"channel": "GaN", "host": "Al", "guest": "In", "share": 0.1, "nitrogen": 0}, "what": "one periodic stack of amorphous Al₀.₉In₀.₁O₁.₅ and GaN(0001), with two interfaces", "formula": "Al45Ga120In5H18N120O84", "method": "Quenched from the melt with the learned potential PET-MAD, and partly relaxed in r²SCAN with the channel's inner planes held. The barriers use this stack's line-up, HSE06 edges for the channel, and dielectric-dependent PBE0 edges for the vibrating glass. The channel is two mirrored halves, whose backs are capped with hydrogen and face each other across a gap.", "check_against_measurements": {"summary": "Barriers for holes were compared with 18 photoemission values from three groups, mostly of simple oxides on GaN. A change of insulator within one group's values was 0.63 eV off, against 1.03 eV for predicting no change, but among the metal oxides alone it was hardly better than predicting no change. Barriers for electrons failed the same check (1.6 eV off, no better than no change), and oxynitrides, the interface's own dipole and the other properties are unchecked.", "properties": {"barrier for holes": {"bar": "missed, with an error in a change of 0.63 eV, where 0.5 was allowed and predicting no change gives 1.03", "least_change_taken_as_resolved": "0.65 eV"}}, "failed": {"barrier for electrons": "an error in a change of 1.63 eV, against a bar of 0.50 and 1.60 for predicting no change"}}, "known_limit": "Against 12 measured cases on GaN and SiC, ten of this method's conduction edges were within about 0.8 eV, as often high as low. MgO's was about 3 eV too low, and that of an oxide of Al and Ti 1.5 eV too high. So a change in the barrier for electrons between insulators was no better than predicting none.", "caveats": ["By our own rule, a cell is partly crystallised if its cations' strongest Bragg peak is over half a perfect crystal's. Glassy ones have 0.15 to 0.4 of it, and some lie between.", "The hybrid's gaps of these glasses can miss those of real films by about 2 eV either way. Silica's is 9.9 eV against a measured 8.9 (Afanas'ev and Stesmans, 2000), and MgO's barriers on GaN are 2.3 eV for holes and 0.1 for electrons, against a measured 1.2 and 2.8 (Supardan and colleagues, 2019)."], "against_photoemission": "This very pair wasn't compared. In the check's Al₂O₃ on GaN, the insulator's conduction edge over the channel's valence edge is 0.13 eV above the median of 3 series of measurements (whose values span 0.8 eV), and the barrier for holes is within 0.1 eV of the median of 2 series of measurements (whose values span 0.8 eV). This design may miss by another amount.", "quench_ps": 13.8, "partly_crystallised": false, "strongest_bragg_peak_of_the_cations": 0.263, "barriers_ev": {"electrons": 1.596, "holes": 1.305}, "r2scan_gap_at_one_k_point_ev": 2.092, "largest_force_left_ev_angstrom": 0.084, "structure_from_learned_potential": {"lattice_angstrom": [[9.567, 5.524, 0.0], [-9.567, 5.524, 0.0], [0.0, 0.0, 45.854]], "sites_fractional": [["Ga", 0.0006, 0.5042, 0.6122], ["Ga", 0.1759, 0.8363, 0.6086], ["Ga", 0.0099, 0.9996, 0.6103], ["Ga", 0.1698, 0.3377, 0.6125], ["Ga", 0.3447, 0.6733, 0.6137], ["Ga", 0.3377, 0.1774, 0.6108], ["Ga", 0.5073, 0.5082, 0.612], ["Ga", 0.672, 0.8382, 0.6125], ["Ga", 0.5027, 0.0082, 0.6133], ["Ga", 0.667, 0.3324, 0.611], ["Ga", 0.8327, 0.6641, 0.611], ["Ga", 0.8404, 0.1681, 0.6116], ["N", 0.1735, 0.6656, 0.5984], ["N", 0.339, 0.0095, 0.5968], ["N", 0.1683, 0.1718, 0.5974], ["N", 0.3387, 0.5049, 0.5991], ["N", 0.506, 0.8419, 0.5985], ["N", 0.5048, 0.3423, 0.5967], ["N", 0.6711, 0.6728, 0.5973], ["N", 0.8411, 0.0018, 0.598], ["N", 0.6723, 0.1672, 0.5986], ["N", 0.8347, 0.4982, 0.5969], ["N", 0.0031, 0.8296, 0.5974], ["N", 0.0037, 0.3386, 0.5982], ["Ga", 0.1677, 0.6654, 0.5554], ["Ga", 0.335, 0.002, 0.5548], ["Ga", 0.167, 0.1677, 0.555], ["Ga", 0.3343, 0.5009, 0.5559], ["Ga", 0.5008, 0.8347, 0.5558], ["Ga", 0.5007, 0.335, 0.5549], ["Ga", 0.667, 0.6674, 0.5551], ["Ga", 0.8338, 0.9998, 0.5554], ["Ga", 0.6671, 0.1663, 0.5556], ["Ga", 0.8335, 0.4994, 0.5549], ["Ga", 0.9998, 0.8324, 0.5548], ["Ga", 0.0005, 0.3341, 0.5556], ["N", 0.0, 0.5, 0.5413], ["N", 0.1667, 0.8333, 0.5413], ["N", 0.0, 0.0, 0.5413], ["N", 0.1667, 0.3333, 0.5413], ["N", 0.3333, 0.6667, 0.5413], ["N", 0.3333, 0.1667, 0.5413], ["N", 0.5, 0.5, 0.5413], ["N", 0.6667, 0.8333, 0.5413], ["N", 0.5, 0.0, 0.5413], ["N", 0.6667, 0.3333, 0.5413], ["N", 0.8333, 0.6667, 0.5413], ["N", 0.8333, 0.1667, 0.5413], ["Ga", 0.0, 0.5, 0.4986], ["Ga", 0.1667, 0.8333, 0.4986], ["Ga", 0.0, 0.0, 0.4986], ["Ga", 0.1667, 0.3333, 0.4986], ["Ga", 0.3333, 0.6667, 0.4986], ["Ga", 0.3333, 0.1667, 0.4986], ["Ga", 0.5, 0.5, 0.4986], ["Ga", 0.6667, 0.8333, 0.4986], ["Ga", 0.5, 0.0, 0.4986], ["Ga", 0.6667, 0.3333, 0.4986], ["Ga", 0.8333, 0.6667, 0.4986], ["Ga", 0.8333, 0.1667, 0.4986], ["N", 0.1667, 0.6667, 0.4846], ["N", 0.3333, 1.0, 0.4846], ["N", 0.1667, 0.1667, 0.4846], ["N", 0.3333, 0.5, 0.4846], ["N", 0.5, 0.8333, 0.4846], ["N", 0.5, 0.3333, 0.4846], ["N", 0.6667, 0.6667, 0.4846], ["N", 0.8333, 1.0, 0.4846], ["N", 0.6667, 0.1667, 0.4846], ["N", 0.8333, 0.5, 0.4846], ["N", 0.0, 0.8333, 0.4846], ["N", 1.0, 0.3333, 0.4846], ["Ga", 0.1667, 0.6667, 0.442], ["Ga", 0.3333, 1.0, 0.442], ["Ga", 0.1667, 0.1667, 0.442], ["Ga", 0.3333, 0.5, 0.442], ["Ga", 0.5, 0.8333, 0.442], ["Ga", 0.5, 0.3333, 0.442], ["Ga", 0.6667, 0.6667, 0.442], ["Ga", 0.8333, 1.0, 0.442], ["Ga", 0.6667, 0.1667, 0.442], ["Ga", 0.8333, 0.5, 0.442], ["Ga", 0.0, 0.8333, 0.442], ["Ga", 1.0, 0.3333, 0.442], ["N", 0.0, 0.5, 0.428], ["N", 0.1667, 0.8333, 0.428], ["N", 0.0, 0.0, 0.428], ["N", 0.1667, 0.3333, 0.428], ["N", 0.3333, 0.6667, 0.428], ["N", 0.3333, 0.1667, 0.428], ["N", 0.5, 0.5, 0.428], ["N", 0.6667, 0.8333, 0.428], ["N", 0.5, 0.0, 0.428], ["N", 0.6667, 0.3333, 0.428], ["N", 0.8333, 0.6667, 0.428], ["N", 0.8333, 0.1667, 0.428], ["Ga", 0.0, 0.5, 0.3853], ["Ga", 0.1667, 0.8333, 0.3853], ["Ga", 0.0, 0.0, 0.3853], ["Ga", 0.1667, 0.3333, 0.3853], ["Ga", 0.3333, 0.6667, 0.3853], ["Ga", 0.3333, 0.1667, 0.3853], ["Ga", 0.5, 0.5, 0.3853], ["Ga", 0.6667, 0.8333, 0.3853], ["Ga", 0.5, 0.0, 0.3853], ["Ga", 0.6667, 0.3333, 0.3853], ["Ga", 0.8333, 0.6667, 0.3853], ["Ga", 0.8333, 0.1667, 0.3853], ["N", 0.1667, 0.6667, 0.3714], ["N", 0.3333, 1.0, 0.3714], ["N", 0.1667, 0.1667, 0.3714], ["N", 0.3333, 0.5, 0.3714], ["N", 0.5, 0.8333, 0.3714], ["N", 0.5, 0.3333, 0.3714], ["N", 0.6667, 0.6667, 0.3714], ["N", 0.8333, 1.0, 0.3714], ["N", 0.6667, 0.1667, 0.3714], ["N", 0.8333, 0.5, 0.3714], ["N", 0.0, 0.8333, 0.3714], ["N", 1.0, 0.3333, 0.3714], ["H", 0.3333, 1.0, 0.3491], ["H", 0.1667, 0.1667, 0.3491], ["H", 0.3333, 0.5, 0.3491], ["H", 0.5, 0.8333, 0.3491], ["H", 0.6667, 0.6667, 0.3491], ["H", 0.6667, 0.1667, 0.3491], ["H", 0.8333, 0.5, 0.3491], ["H", 0.0, 0.8333, 0.3491], ["H", 1.0, 0.3333, 0.3491], ["Ga", 0.0149, 0.5011, 0.9984], ["Ga", 0.16, 0.8268, 0.999], ["Ga", 0.9983, 0.989, 0.0009], ["Ga", 0.1705, 0.3277, 0.0], ["Ga", 0.3417, 0.6729, 0.0054], ["Ga", 0.332, 0.1618, 0.9996], ["Ga", 0.5026, 0.4977, 0.9985], ["Ga", 0.6705, 0.836, 0.0027], ["Ga", 0.4998, 0.0033, 0.0035], ["Ga", 0.6662, 0.3299, 0.999], ["Ga", 0.8299, 0.6656, 0.0021], ["Ga", 0.8381, 0.1657, 0.001], ["N", 0.1701, 0.667, 0.0148], ["N", 0.328, 0.9948, 0.0141], ["N", 0.1657, 0.1595, 0.0136], ["N", 0.3356, 0.4976, 0.0133], ["N", 0.5069, 0.8409, 0.0167], ["N", 0.4998, 0.3295, 0.0137], ["N", 0.6615, 0.6646, 0.0151], ["N", 0.8387, 0.001, 0.0153], ["N", 0.6719, 0.1688, 0.0139], ["N", 0.8389, 0.4966, 0.0114], ["N", 0.9972, 0.8272, 0.0161], ["N", 0.0051, 0.3324, 0.014], ["Ga", 0.1658, 0.6669, 0.057], ["Ga", 0.3314, 0.999, 0.0567], ["Ga", 0.1665, 0.1654, 0.0565], ["Ga", 0.3339, 0.4985, 0.0566], ["Ga", 0.5017, 0.8349, 0.0584], ["Ga", 0.4999, 0.3328, 0.0562], ["Ga", 0.6654, 0.666, 0.0572], ["Ga", 0.8346, 0.0004, 0.0573], ["Ga", 0.6681, 0.1678, 0.0569], ["Ga", 0.8345, 0.4991, 0.0556], ["Ga", 0.0, 0.833, 0.0575], ["Ga", 0.001, 0.3337, 0.0565], ["N", 0.0, 0.5, 0.0706], ["N", 0.1667, 0.8333, 0.0706], ["N", 0.0, 0.0, 0.0706], ["N", 0.1667, 0.3333, 0.0706], ["N", 0.3333, 0.6667, 0.0706], ["N", 0.3333, 0.1667, 0.0706], ["N", 0.5, 0.5, 0.0706], ["N", 0.6667, 0.8333, 0.0706], ["N", 0.5, 0.0, 0.0706], ["N", 0.6667, 0.3333, 0.0706], ["N", 0.8333, 0.6667, 0.0706], ["N", 0.8333, 0.1667, 0.0706], ["Ga", 0.0, 0.5, 0.1133], ["Ga", 0.1667, 0.8333, 0.1133], ["Ga", 0.0, 0.0, 0.1133], ["Ga", 0.1667, 0.3333, 0.1133], ["Ga", 0.3333, 0.6667, 0.1133], ["Ga", 0.3333, 0.1667, 0.1133], ["Ga", 0.5, 0.5, 0.1133], ["Ga", 0.6667, 0.8333, 0.1133], ["Ga", 0.5, 0.0, 0.1133], ["Ga", 0.6667, 0.3333, 0.1133], ["Ga", 0.8333, 0.6667, 0.1133], ["Ga", 0.8333, 0.1667, 0.1133], ["N", 0.1667, 0.6667, 0.1272], ["N", 0.3333, 1.0, 0.1272], ["N", 0.1667, 0.1667, 0.1272], ["N", 0.3333, 0.5, 0.1272], ["N", 0.5, 0.8333, 0.1272], ["N", 0.5, 0.3333, 0.1272], ["N", 0.6667, 0.6667, 0.1272], ["N", 0.8333, 1.0, 0.1272], ["N", 0.6667, 0.1667, 0.1272], ["N", 0.8333, 0.5, 0.1272], ["N", 0.0, 0.8333, 0.1272], ["N", 1.0, 0.3333, 0.1272], ["Ga", 0.1667, 0.6667, 0.1699], ["Ga", 0.3333, 1.0, 0.1699], ["Ga", 0.1667, 0.1667, 0.1699], ["Ga", 0.3333, 0.5, 0.1699], ["Ga", 0.5, 0.8333, 0.1699], ["Ga", 0.5, 0.3333, 0.1699], ["Ga", 0.6667, 0.6667, 0.1699], ["Ga", 0.8333, 1.0, 0.1699], ["Ga", 0.6667, 0.1667, 0.1699], ["Ga", 0.8333, 0.5, 0.1699], ["Ga", 0.0, 0.8333, 0.1699], ["Ga", 1.0, 0.3333, 0.1699], ["N", 0.0, 0.5, 0.1839], ["N", 0.1667, 0.8333, 0.1839], ["N", 0.0, 0.0, 0.1839], ["N", 0.1667, 0.3333, 0.1839], ["N", 0.3333, 0.6667, 0.1839], ["N", 0.3333, 0.1667, 0.1839], ["N", 0.5, 0.5, 0.1839], ["N", 0.6667, 0.8333, 0.1839], ["N", 0.5, 0.0, 0.1839], ["N", 0.6667, 0.3333, 0.1839], ["N", 0.8333, 0.6667, 0.1839], ["N", 0.8333, 0.1667, 0.1839], ["Ga", 0.0, 0.5, 0.2266], ["Ga", 0.1667, 0.8333, 0.2266], ["Ga", 0.0, 0.0, 0.2266], ["Ga", 0.1667, 0.3333, 0.2266], ["Ga", 0.3333, 0.6667, 0.2266], ["Ga", 0.3333, 0.1667, 0.2266], ["Ga", 0.5, 0.5, 0.2266], ["Ga", 0.6667, 0.8333, 0.2266], ["Ga", 0.5, 0.0, 0.2266], ["Ga", 0.6667, 0.3333, 0.2266], ["Ga", 0.8333, 0.6667, 0.2266], ["Ga", 0.8333, 0.1667, 0.2266], ["N", 0.1667, 0.6667, 0.2405], ["N", 0.3333, 1.0, 0.2405], ["N", 0.1667, 0.1667, 0.2405], ["N", 0.3333, 0.5, 0.2405], ["N", 0.5, 0.8333, 0.2405], ["N", 0.5, 0.3333, 0.2405], ["N", 0.6667, 0.6667, 0.2405], ["N", 0.8333, 1.0, 0.2405], ["N", 0.6667, 0.1667, 0.2405], ["N", 0.8333, 0.5, 0.2405], ["N", 0.0, 0.8333, 0.2405], ["N", 1.0, 0.3333, 0.2405], ["H", 0.3333, 1.0, 0.2628], ["H", 0.1667, 0.1667, 0.2628], ["H", 0.3333, 0.5, 0.2628], ["H", 0.5, 0.8333, 0.2628], ["H", 0.6667, 0.6667, 0.2628], ["H", 0.6667, 0.1667, 0.2628], ["H", 0.8333, 0.5, 0.2628], ["H", 0.0, 0.8333, 0.2628], ["H", 1.0, 0.3333, 0.2628], ["O", 0.7016, 0.193, 0.7661], ["Al", 0.9788, 0.9807, 0.8988], ["Al", 0.5208, 0.6802, 0.6758], ["O", 0.1209, 0.4304, 0.8034], ["O", 0.6225, 0.5006, 0.9089], ["O", 0.0063, 0.5904, 0.8224], ["O", 0.5831, 0.1743, 0.7075], ["O", 0.4992, 0.0158, 0.9623], ["O", 0.3952, 0.7193, 0.6539], ["O", 0.7202, 0.3321, 0.8796], ["O", 0.3186, 0.8212, 0.7039], ["O", 0.9551, 0.0269, 0.8608], ["O", 0.3764, 0.5657, 0.9191], ["O", 0.5202, 0.873, 0.9132], ["O", 0.0131, 0.5767, 0.883], ["O", 0.8202, 0.652, 0.7856], ["Al", 0.4413, 0.3323, 0.8201], ["O", 0.7883, 0.3723, 0.8129], ["O", 0.0187, 0.1354, 0.9229], ["Al", 0.6334, 0.3514, 0.717], ["Al", 0.2034, 0.172, 0.9344], ["O", 0.4737, 0.0162, 0.6536], ["O", 0.1652, 0.1662, 0.7714], ["Al", 0.8711, 0.13, 0.8478], ["O", 0.1814, 0.3051, 0.9594], ["Al", 0.9471, 0.6901, 0.8758], ["Al", 0.0021, 0.3424, 0.6666], ["O", 0.2821, 0.0358, 0.6901], ["O", 0.9624, 0.9426, 0.9611], ["O", 0.4151, 0.6774, 0.8159], ["O", 0.8806, 0.1654, 0.6516], ["Al", 0.8624, 0.9966, 0.6641], ["O", 0.8992, 0.9203, 0.75], ["Al", 0.5981, 0.0822, 0.7373], ["O", 0.5547, 0.8146, 0.8618], ["O", 0.229, 0.5143, 0.8614], ["Al", 0.7608, 0.8973, 0.7243], ["Al", 0.3769, 0.8533, 0.7745], ["O", 0.3376, 0.2992, 0.9123], ["O", 0.8049, 0.6092, 0.6493], ["Al", 0.9211, 0.597, 0.6756], ["O", 0.1622, 0.3561, 0.6526], ["O", 0.4859, 0.343, 0.858], ["O", 0.4364, 0.1924, 0.8001], ["Al", 0.641, 0.528, 0.7732], ["O", 0.7964, 0.9167, 0.9113], ["Al", 0.4045, 0.5873, 0.7369], ["O", 0.1971, 0.8377, 0.6482], ["Al", 0.5363, 0.7342, 0.7862], ["O", 0.4115, 0.7303, 0.7584], ["In", 0.3044, 0.3313, 0.6817], ["O", 0.9421, 0.7944, 0.9054], ["Al", 0.0763, 0.0606, 0.7388], ["O", 0.3284, 0.1452, 0.9585], ["O", 0.695, 0.8513, 0.6526], ["O", 0.6206, 0.3106, 0.6497], ["O", 0.1015, 0.7849, 0.9619], ["Al", 0.4566, 0.4663, 0.9234], ["O", 0.4187, 0.9892, 0.7492], ["Al", 0.6432, 0.4682, 0.6666], ["O", 0.8849, 0.5583, 0.9342], ["O", 0.9876, 0.2356, 0.7601], ["Al", 0.0274, 0.2873, 0.9409], ["O", 0.5193, 0.9315, 0.7989], ["Al", 0.1723, 0.3248, 0.7808], ["Al", 0.7032, 0.5006, 0.9434], ["O", 0.162, 0.0393, 0.9058], ["O", 0.3844, 0.7142, 0.9663], ["O", 0.6367, 0.3176, 0.9576], ["Al", 0.2805, 0.5111, 0.8248], ["In", 0.6111, 0.1711, 0.8064], ["O", 0.0042, 0.3644, 0.7031], ["Al", 0.8475, 0.999, 0.9462], ["O", 0.5244, 0.4842, 0.9592], ["O", 0.9609, 0.3162, 0.8498], ["O", 0.7668, 0.4835, 0.6955], ["O", 0.3142, 0.3807, 0.8105], ["Al", 0.3462, 0.8437, 0.6673], ["O", 0.1486, 0.2088, 0.7136], ["Al", 0.2639, 0.5859, 0.9431], ["In", 0.2379, 0.0381, 0.7872], ["Al", 0.2837, 0.9404, 0.7211], ["O", 0.0873, 0.4848, 0.9603], ["O", 0.2351, 0.1084, 0.8399], ["O", 0.8262, 0.1266, 0.811], ["Al", 0.0567, 0.4444, 0.8749], ["O", 0.3852, 0.5378, 0.6994], ["In", 0.3386, 0.1574, 0.8795], ["Al", 0.0273, 0.5495, 0.9223], ["O", 0.6093, 0.4702, 0.81], ["Al", 0.6632, 0.9136, 0.8903], ["O", 0.7895, 0.6677, 0.9632], ["O", 0.2393, 0.4387, 0.7492], ["Al", 0.4743, 0.8723, 0.8352], ["O", 0.5313, 0.5942, 0.7636], ["O", 0.1677, 0.9654, 0.7432], ["O", 0.9809, 0.4883, 0.6535], ["Al", 0.9531, 0.7636, 0.944], ["O", 0.6763, 0.8935, 0.9639], ["O", 0.7018, 0.9993, 0.7428], ["Al", 0.1192, 0.9159, 0.6707], ["O", 0.4884, 0.1264, 0.9057], ["O", 0.0181, 0.7628, 0.6901], ["O", 0.4993, 0.3407, 0.6925], ["Al", 0.8018, 0.5416, 0.8174], ["Al", 0.8622, 0.831, 0.7841], ["O", 0.8732, 0.1663, 0.9609], ["O", 0.626, 0.4002, 0.751], ["Al", 0.0614, 0.9781, 0.8396], ["Al", 0.6532, 0.4408, 0.8746], ["O", 0.2357, 0.8431, 0.7956], ["Al", 0.4635, 0.1668, 0.672], ["O", 0.5323, 0.5399, 0.6533], ["O", 0.5343, 0.0617, 0.847], ["O", 0.0161, 0.9293, 0.8041], ["Al", 0.5169, 0.8723, 0.9503], ["O", 0.6127, 0.755, 0.709], ["O", 0.0629, 0.8247, 0.8519], ["O", 0.0118, 0.9781, 0.6511], ["O", 0.3003, 0.7941, 0.8502], ["O", 0.7471, 0.0883, 0.8774], ["Al", 0.625, 0.1548, 0.8786], ["Al", 0.0871, 0.3203, 0.7281], ["Al", 0.1521, 0.759, 0.8289], ["In", 0.3554, 0.7046, 0.8855], ["O", 0.8892, 0.0042, 0.7003], ["O", 0.7896, 0.5887, 0.8556], ["O", 0.7115, 0.8307, 0.7942], ["O", 0.3385, 0.202, 0.6499], ["Al", 0.9619, 0.4101, 0.817], ["Al", 0.8139, 0.1203, 0.7719], ["O", 0.211, 0.6721, 0.9193], ["Al", 0.4867, 0.1542, 0.9436], ["O", 0.0274, 0.3879, 0.9113]]}, "structure_after_r2scan": {"lattice_angstrom": [[9.567, 5.524, 0.0], [-9.567, 5.524, 0.0], [0.0, 0.0, 45.854]], "sites_fractional": [["Ga", 0.9992, 0.5042, 0.6118], ["Ga", 0.1743, 0.8359, 0.608], ["Ga", 0.0081, 0.9998, 0.6103], ["Ga", 0.1689, 0.3375, 0.6122], ["Ga", 0.3433, 0.6723, 0.6131], ["Ga", 0.3366, 0.1764, 0.6106], ["Ga", 0.5052, 0.508, 0.612], ["Ga", 0.6746, 0.8417, 0.6124], ["Ga", 0.5015, 0.0066, 0.6133], ["Ga", 0.6655, 0.3319, 0.6112], ["Ga", 0.8296, 0.6625, 0.6111], ["Ga", 0.8401, 0.1671, 0.6119], ["N", 0.1726, 0.6653, 0.5981], ["N", 0.3386, 0.009, 0.5967], ["N", 0.1675, 0.1715, 0.5973], ["N", 0.3374, 0.5044, 0.5988], ["N", 0.5053, 0.8411, 0.5985], ["N", 0.5038, 0.3424, 0.5967], ["N", 0.6693, 0.6728, 0.5975], ["N", 0.8427, 0.0043, 0.5971], ["N", 0.6718, 0.1667, 0.5989], ["N", 0.8329, 0.4978, 0.5968], ["N", 0.0009, 0.8289, 0.5975], ["N", 0.0025, 0.3382, 0.5982], ["Ga", 0.1676, 0.6652, 0.5553], ["Ga", 0.3352, 0.0022, 0.5548], ["Ga", 0.1668, 0.1676, 0.5551], ["Ga", 0.3341, 0.5008, 0.5558], ["Ga", 0.5009, 0.8348, 0.556], ["Ga", 0.5007, 0.3351, 0.555], ["Ga", 0.6668, 0.6675, 0.5553], ["Ga", 0.8341, 0.0004, 0.5551], ["Ga", 0.6671, 0.1662, 0.5558], ["Ga", 0.8332, 0.4994, 0.555], ["Ga", 0.9992, 0.8323, 0.5549], ["Ga", 0.0002, 0.3339, 0.5556], ["N", 0.0, 0.5, 0.5413], ["N", 0.1667, 0.8333, 0.5413], ["N", 0.0, 0.0, 0.5413], ["N", 0.1667, 0.3333, 0.5413], ["N", 0.3333, 0.6667, 0.5413], ["N", 0.3333, 0.1667, 0.5413], ["N", 0.5, 0.5, 0.5413], ["N", 0.6667, 0.8333, 0.5413], ["N", 0.5, 0.0, 0.5413], ["N", 0.6667, 0.3333, 0.5413], ["N", 0.8333, 0.6667, 0.5413], ["N", 0.8333, 0.1667, 0.5413], ["Ga", 0.0, 0.5, 0.4986], ["Ga", 0.1667, 0.8333, 0.4986], ["Ga", 0.0, 0.0, 0.4986], ["Ga", 0.1667, 0.3333, 0.4986], ["Ga", 0.3333, 0.6667, 0.4986], ["Ga", 0.3333, 0.1667, 0.4986], ["Ga", 0.5, 0.5, 0.4986], ["Ga", 0.6667, 0.8333, 0.4986], ["Ga", 0.5, 0.0, 0.4986], ["Ga", 0.6667, 0.3333, 0.4986], ["Ga", 0.8333, 0.6667, 0.4986], ["Ga", 0.8333, 0.1667, 0.4986], ["N", 0.1667, 0.6667, 0.4846], ["N", 0.3333, 1.0, 0.4846], ["N", 0.1667, 0.1667, 0.4846], ["N", 0.3333, 0.5, 0.4846], ["N", 0.5, 0.8333, 0.4846], ["N", 0.5, 0.3333, 0.4846], ["N", 0.6667, 0.6667, 0.4846], ["N", 0.8333, 1.0, 0.4846], ["N", 0.6667, 0.1667, 0.4846], ["N", 0.8333, 0.5, 0.4846], ["N", 0.0, 0.8333, 0.4846], ["N", 1.0, 0.3333, 0.4846], ["Ga", 0.1667, 0.6667, 0.442], ["Ga", 0.3333, 1.0, 0.442], ["Ga", 0.1667, 0.1667, 0.442], ["Ga", 0.3333, 0.5, 0.442], ["Ga", 0.5, 0.8333, 0.442], ["Ga", 0.5, 0.3333, 0.442], ["Ga", 0.6667, 0.6667, 0.442], ["Ga", 0.8333, 1.0, 0.442], ["Ga", 0.6667, 0.1667, 0.442], ["Ga", 0.8333, 0.5, 0.442], ["Ga", 0.0, 0.8333, 0.442], ["Ga", 1.0, 0.3333, 0.442], ["N", 0.0, 0.5, 0.428], ["N", 0.1667, 0.8333, 0.428], ["N", 0.0, 0.0, 0.428], ["N", 0.1667, 0.3333, 0.428], ["N", 0.3333, 0.6667, 0.428], ["N", 0.3333, 0.1667, 0.428], ["N", 0.5, 0.5, 0.428], ["N", 0.6667, 0.8333, 0.428], ["N", 0.5, 0.0, 0.428], ["N", 0.6667, 0.3333, 0.428], ["N", 0.8333, 0.6667, 0.428], ["N", 0.8333, 0.1667, 0.428], ["Ga", 0.0, 0.5, 0.3853], ["Ga", 0.1667, 0.8333, 0.3853], ["Ga", 0.0, 0.0, 0.3853], ["Ga", 0.1667, 0.3333, 0.3853], ["Ga", 0.3333, 0.6667, 0.3853], ["Ga", 0.3333, 0.1667, 0.3853], ["Ga", 0.5, 0.5, 0.3853], ["Ga", 0.6667, 0.8333, 0.3853], ["Ga", 0.5, 0.0, 0.3853], ["Ga", 0.6667, 0.3333, 0.3853], ["Ga", 0.8333, 0.6667, 0.3853], ["Ga", 0.8333, 0.1667, 0.3853], ["N", 0.1667, 0.6667, 0.3714], ["N", 0.3333, 1.0, 0.3714], ["N", 0.1667, 0.1667, 0.3714], ["N", 0.3333, 0.5, 0.3714], ["N", 0.5, 0.8333, 0.3714], ["N", 0.5, 0.3333, 0.3714], ["N", 0.6667, 0.6667, 0.3714], ["N", 0.8333, 1.0, 0.3714], ["N", 0.6667, 0.1667, 0.3714], ["N", 0.8333, 0.5, 0.3714], ["N", 0.0, 0.8333, 0.3714], ["N", 1.0, 0.3333, 0.3714], ["H", 0.3333, 1.0, 0.3491], ["H", 0.1667, 0.1667, 0.3491], ["H", 0.3333, 0.5, 0.3491], ["H", 0.5, 0.8333, 0.3491], ["H", 0.6667, 0.6667, 0.3491], ["H", 0.6667, 0.1667, 0.3491], ["H", 0.8333, 0.5, 0.3491], ["H", 0.0, 0.8333, 0.3491], ["H", 1.0, 0.3333, 0.3491], ["Ga", 0.0081, 0.4988, 0.9982], ["Ga", 0.1527, 0.824, 0.9983], ["Ga", 0.9918, 0.9875, 0.0003], ["Ga", 0.1635, 0.3249, 0.9996], ["Ga", 0.3354, 0.6708, 0.005], ["Ga", 0.3258, 0.1599, 0.9993], ["Ga", 0.4965, 0.4959, 0.9985], ["Ga", 0.6645, 0.8339, 0.0023], ["Ga", 0.4945, 0.0015, 0.003], ["Ga", 0.6599, 0.3278, 0.9985], ["Ga", 0.8248, 0.6643, 0.0014], ["Ga", 0.8319, 0.1638, 0.0009], ["N", 0.1641, 0.665, 0.0146], ["N", 0.3225, 0.9925, 0.0138], ["N", 0.1604, 0.1578, 0.0136], ["N", 0.3297, 0.4956, 0.0131], ["N", 0.5012, 0.8386, 0.0165], ["N", 0.4945, 0.3279, 0.0136], ["N", 0.6566, 0.6632, 0.015], ["N", 0.8327, 0.9991, 0.0151], ["N", 0.6662, 0.1673, 0.0138], ["N", 0.8332, 0.4949, 0.0111], ["N", 0.9917, 0.8264, 0.0158], ["N", 0.9996, 0.3304, 0.014], ["Ga", 0.165, 0.6669, 0.0568], ["Ga", 0.3306, 0.9987, 0.0564], ["Ga", 0.1658, 0.1651, 0.0563], ["Ga", 0.3333, 0.4983, 0.0564], ["Ga", 0.5011, 0.8347, 0.0581], ["Ga", 0.4992, 0.3326, 0.0561], ["Ga", 0.665, 0.666, 0.057], ["Ga", 0.8341, 0.0002, 0.0571], ["Ga", 0.6673, 0.1677, 0.0567], ["Ga", 0.8337, 0.499, 0.0554], ["Ga", 0.9994, 0.8329, 0.0572], ["Ga", 0.0004, 0.3335, 0.0564], ["N", 0.0, 0.5, 0.0706], ["N", 0.1667, 0.8333, 0.0706], ["N", 0.0, 0.0, 0.0706], ["N", 0.1667, 0.3333, 0.0706], ["N", 0.3333, 0.6667, 0.0706], ["N", 0.3333, 0.1667, 0.0706], ["N", 0.5, 0.5, 0.0706], ["N", 0.6667, 0.8333, 0.0706], ["N", 0.5, 0.0, 0.0706], ["N", 0.6667, 0.3333, 0.0706], ["N", 0.8333, 0.6667, 0.0706], ["N", 0.8333, 0.1667, 0.0706], ["Ga", 0.0, 0.5, 0.1133], ["Ga", 0.1667, 0.8333, 0.1133], ["Ga", 0.0, 0.0, 0.1133], ["Ga", 0.1667, 0.3333, 0.1133], ["Ga", 0.3333, 0.6667, 0.1133], ["Ga", 0.3333, 0.1667, 0.1133], ["Ga", 0.5, 0.5, 0.1133], ["Ga", 0.6667, 0.8333, 0.1133], ["Ga", 0.5, 0.0, 0.1133], ["Ga", 0.6667, 0.3333, 0.1133], ["Ga", 0.8333, 0.6667, 0.1133], ["Ga", 0.8333, 0.1667, 0.1133], ["N", 0.1667, 0.6667, 0.1272], ["N", 0.3333, 1.0, 0.1272], ["N", 0.1667, 0.1667, 0.1272], ["N", 0.3333, 0.5, 0.1272], ["N", 0.5, 0.8333, 0.1272], ["N", 0.5, 0.3333, 0.1272], ["N", 0.6667, 0.6667, 0.1272], ["N", 0.8333, 1.0, 0.1272], ["N", 0.6667, 0.1667, 0.1272], ["N", 0.8333, 0.5, 0.1272], ["N", 0.0, 0.8333, 0.1272], ["N", 1.0, 0.3333, 0.1272], ["Ga", 0.1667, 0.6667, 0.1699], ["Ga", 0.3333, 1.0, 0.1699], ["Ga", 0.1667, 0.1667, 0.1699], ["Ga", 0.3333, 0.5, 0.1699], ["Ga", 0.5, 0.8333, 0.1699], ["Ga", 0.5, 0.3333, 0.1699], ["Ga", 0.6667, 0.6667, 0.1699], ["Ga", 0.8333, 1.0, 0.1699], ["Ga", 0.6667, 0.1667, 0.1699], ["Ga", 0.8333, 0.5, 0.1699], ["Ga", 0.0, 0.8333, 0.1699], ["Ga", 1.0, 0.3333, 0.1699], ["N", 0.0, 0.5, 0.1839], ["N", 0.1667, 0.8333, 0.1839], ["N", 0.0, 0.0, 0.1839], ["N", 0.1667, 0.3333, 0.1839], ["N", 0.3333, 0.6667, 0.1839], ["N", 0.3333, 0.1667, 0.1839], ["N", 0.5, 0.5, 0.1839], ["N", 0.6667, 0.8333, 0.1839], ["N", 0.5, 0.0, 0.1839], ["N", 0.6667, 0.3333, 0.1839], ["N", 0.8333, 0.6667, 0.1839], ["N", 0.8333, 0.1667, 0.1839], ["Ga", 0.0, 0.5, 0.2266], ["Ga", 0.1667, 0.8333, 0.2266], ["Ga", 0.0, 0.0, 0.2266], ["Ga", 0.1667, 0.3333, 0.2266], ["Ga", 0.3333, 0.6667, 0.2266], ["Ga", 0.3333, 0.1667, 0.2266], ["Ga", 0.5, 0.5, 0.2266], ["Ga", 0.6667, 0.8333, 0.2266], ["Ga", 0.5, 0.0, 0.2266], ["Ga", 0.6667, 0.3333, 0.2266], ["Ga", 0.8333, 0.6667, 0.2266], ["Ga", 0.8333, 0.1667, 0.2266], ["N", 0.1667, 0.6667, 0.2405], ["N", 0.3333, 1.0, 0.2405], ["N", 0.1667, 0.1667, 0.2405], ["N", 0.3333, 0.5, 0.2405], ["N", 0.5, 0.8333, 0.2405], ["N", 0.5, 0.3333, 0.2405], ["N", 0.6667, 0.6667, 0.2405], ["N", 0.8333, 1.0, 0.2405], ["N", 0.6667, 0.1667, 0.2405], ["N", 0.8333, 0.5, 0.2405], ["N", 0.0, 0.8333, 0.2405], ["N", 1.0, 0.3333, 0.2405], ["H", 0.3333, 1.0, 0.2628], ["H", 0.1667, 0.1667, 0.2628], ["H", 0.3333, 0.5, 0.2628], ["H", 0.5, 0.8333, 0.2628], ["H", 0.6667, 0.6667, 0.2628], ["H", 0.6667, 0.1667, 0.2628], ["H", 0.8333, 0.5, 0.2628], ["H", 0.0, 0.8333, 0.2628], ["H", 1.0, 0.3333, 0.2628], ["O", 0.6725, 0.1731, 0.7656], ["Al", 0.9585, 0.9714, 0.8982], ["Al", 0.4914, 0.6561, 0.6773], ["O", 0.0888, 0.4082, 0.8028], ["O", 0.6001, 0.4896, 0.9085], ["O", 0.9783, 0.5725, 0.8217], ["O", 0.5682, 0.1653, 0.7068], ["O", 0.4913, 0.0137, 0.9619], ["O", 0.3875, 0.7118, 0.6538], ["O", 0.6983, 0.3214, 0.8793], ["O", 0.3019, 0.8092, 0.703], ["O", 0.9327, 0.014, 0.8601], ["O", 0.3527, 0.5541, 0.9189], ["O", 0.4998, 0.8613, 0.9128], ["O", 0.9874, 0.5639, 0.8822], ["O", 0.7895, 0.6343, 0.7862], ["Al", 0.4065, 0.3081, 0.8201], ["O", 0.7589, 0.3542, 0.8124], ["O", 0.9995, 0.1281, 0.9221], ["Al", 0.622, 0.3431, 0.717], ["Al", 0.1836, 0.1608, 0.9345], ["O", 0.4677, 0.0103, 0.6535], ["O", 0.1301, 0.1448, 0.7688], ["Al", 0.8472, 0.115, 0.8467], ["O", 0.1618, 0.2921, 0.9593], ["Al", 0.9217, 0.6773, 0.8747], ["Al", 0.0031, 0.3459, 0.6661], ["O", 0.2736, 0.0294, 0.6895], ["O", 0.9498, 0.9399, 0.9607], ["O", 0.3852, 0.6544, 0.8157], ["O", 0.8856, 0.1682, 0.652], ["Al", 0.8689, 0.0013, 0.6652], ["O", 0.8677, 0.8967, 0.7504], ["Al", 0.573, 0.0657, 0.7364], ["O", 0.5292, 0.8031, 0.8611], ["O", 0.1997, 0.4978, 0.8609], ["Al", 0.7423, 0.8834, 0.7233], ["Al", 0.3508, 0.8381, 0.774], ["O", 0.3172, 0.2881, 0.9123], ["O", 0.7948, 0.6012, 0.6491], ["Al", 0.9111, 0.5893, 0.6756], ["O", 0.1627, 0.3589, 0.6523], ["O", 0.4608, 0.3255, 0.8577], ["O", 0.4003, 0.1714, 0.7983], ["Al", 0.6122, 0.5088, 0.7734], ["O", 0.7767, 0.9094, 0.9108], ["Al", 0.3706, 0.5648, 0.7386], ["O", 0.1929, 0.8344, 0.6474], ["Al", 0.5069, 0.7123, 0.7867], ["O", 0.3867, 0.7148, 0.7584], ["In", 0.2915, 0.3166, 0.6821], ["O", 0.9209, 0.784, 0.9044], ["Al", 0.0391, 0.0389, 0.7349], ["O", 0.3153, 0.1388, 0.9584], ["O", 0.7099, 0.8689, 0.651], ["O", 0.6131, 0.3063, 0.6496], ["O", 0.0834, 0.7749, 0.9619], ["Al", 0.4345, 0.4557, 0.9235], ["O", 0.3928, 0.9735, 0.7483], ["Al", 0.6336, 0.4629, 0.6668], ["O", 0.8661, 0.5511, 0.9337], ["O", 0.958, 0.2191, 0.7578], ["Al", 0.0113, 0.2806, 0.9404], ["O", 0.4899, 0.9177, 0.7988], ["Al", 0.1382, 0.3006, 0.7805], ["Al", 0.6844, 0.4951, 0.9429], ["O", 0.1402, 0.0267, 0.9065], ["O", 0.3676, 0.7131, 0.9657], ["O", 0.6225, 0.313, 0.9574], ["Al", 0.2486, 0.4896, 0.8241], ["In", 0.5782, 0.1577, 0.8052], ["O", 0.9968, 0.3676, 0.7023], ["Al", 0.833, 0.9942, 0.9456], ["O", 0.5094, 0.48, 0.9589], ["O", 0.9323, 0.3002, 0.8494], ["O", 0.7574, 0.4757, 0.6957], ["O", 0.28, 0.3569, 0.8102], ["Al", 0.3392, 0.838, 0.6669], ["O", 0.1308, 0.2018, 0.7121], ["Al", 0.2468, 0.5855, 0.9426], ["In", 0.2035, 0.0179, 0.784], ["Al", 0.2597, 0.9242, 0.72], ["O", 0.0727, 0.4788, 0.9598], ["O", 0.2117, 0.0975, 0.8404], ["O", 0.8069, 0.1113, 0.8097], ["Al", 0.0272, 0.4294, 0.8742], ["O", 0.3629, 0.5225, 0.701], ["In", 0.3156, 0.1419, 0.8798], ["Al", 0.006, 0.5395, 0.9213], ["O", 0.5768, 0.446, 0.8096], ["Al", 0.6407, 0.9012, 0.8895], ["O", 0.7756, 0.6629, 0.963], ["O", 0.2105, 0.421, 0.7502], ["Al", 0.4492, 0.865, 0.8353], ["O", 0.5033, 0.5753, 0.7633], ["O", 0.1369, 0.9477, 0.7399], ["O", 0.9759, 0.4873, 0.6528], ["Al", 0.9371, 0.7532, 0.9428], ["O", 0.6631, 0.8874, 0.9636], ["O", 0.6808, 0.9867, 0.7404], ["Al", 0.1132, 0.9104, 0.6698], ["O", 0.4694, 0.1162, 0.9056], ["O", 0.0105, 0.7572, 0.6889], ["O", 0.4907, 0.3367, 0.6923], ["Al", 0.7723, 0.5229, 0.8172], ["Al", 0.8318, 0.8132, 0.7847], ["O", 0.8578, 0.1611, 0.9606], ["O", 0.6069, 0.3869, 0.7509], ["Al", 0.0396, 0.9655, 0.8389], ["Al", 0.6275, 0.4267, 0.8743], ["O", 0.2046, 0.824, 0.7937], ["Al", 0.4566, 0.1603, 0.672], ["O", 0.5209, 0.534, 0.6536], ["O", 0.5077, 0.0515, 0.8467], ["O", 0.9889, 0.9146, 0.8036], ["Al", 0.5044, 0.8679, 0.9497], ["O", 0.6053, 0.7466, 0.7055], ["O", 0.0373, 0.8094, 0.8506], ["O", 0.0152, 0.9821, 0.6512], ["O", 0.274, 0.7807, 0.849], ["O", 0.7223, 0.0745, 0.8761], ["Al", 0.6032, 0.1445, 0.8779], ["Al", 0.0658, 0.3086, 0.7274], ["Al", 0.1247, 0.7416, 0.8275], ["In", 0.3303, 0.6891, 0.8842], ["O", 0.8907, 0.993, 0.7022], ["O", 0.7623, 0.5749, 0.855], ["O", 0.6807, 0.8113, 0.795], ["O", 0.3338, 0.1971, 0.6497], ["Al", 0.9319, 0.3917, 0.8164], ["Al", 0.7878, 0.1049, 0.7709], ["O", 0.1888, 0.6637, 0.9181], ["Al", 0.4733, 0.1488, 0.9433], ["O", 0.0024, 0.3768, 0.9109]]}, "definitions": "The barrier for holes is the channel's valence edge less the insulator's, and that for electrons is the insulator's conduction edge less the channel's. By our own rule, the glass's valence edge passes over one filled level for every 20 anions, which in oxides usually puts it 0.2 to 0.7 eV under the highest, and with nitrogen can put it further. Its conduction edge passes over up to as many empty levels that are spread over fewer than ten atoms.", "run_times": ["r²SCAN and HSE06 on the channel's crystal (4 atoms): 11 s on 16 vCPUs (Intel Xeon).", "melt, quench and vibrations of the glass with PET-MAD, 6 runs (125 atoms): 2,133 to 3,824 s each on 4 vCPUs (AMD EPYC, Intel Xeon).", "r²SCAN relaxation of the glass in the DFT code, 6 runs (125 atoms): 81 to 755 s each on 16 vCPUs (AMD EPYC, Intel Xeon).", "levels of the glass in the DFT code, once with HSE06 and twice with dielectric-dependent PBE0, 6 runs (125 atoms): 150 to 313 s each on 16 vCPUs (AMD EPYC, Intel Xeon).", "melt and quench of the insulator on the channel with PET-MAD, 10 runs (302 atoms): 1,565 to 1,977 s each on 16 vCPUs (AMD EPYC).", "r²SCAN relaxation of the stack in the DFT code, 10 runs (392 atoms): 258 to 489 s each on 16 vCPUs (AMD EPYC, Intel Xeon)."]}